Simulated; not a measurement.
{"formula": "SrCaHf2O6", "space_group": "Imm2", "property": "effective masses", "method": {"name": "r²SCAN without spin–orbit coupling or phonons, as the bare bands' conductivity masses, averaged over each edge's carriers at 300 K", "program": "The DFT code and BoltzTraP2 26.3.1", "known_error": "In our tests against HSE06 with spin–orbit coupling, r²SCAN's mean masses were 8% off for the electrons of 12 semiconductors and 13% off for the holes of nine, which were mostly too light."}, "notes": ["A carrier's mass is the harmonic mean over directions.", "The distance to the next band is the least at one k-point, among the states within 0.1 eV of the edge.", "The remaining notes are on the crystal's structure and ground state.", "The gap in r²SCAN is typically 20 to 30% too narrow, by our tests."], "values": {"electron_mass_mₑ": 0.69, "electron_masses_by_direction_mₑ": {"along a": 0.48, "along c": 0.58, "along b": 1.9}, "electron_density_of_states_mass_mₑ": 0.79, "effective_density_of_conduction_states_at_300_K_per_cm3": 1.8e+19, "conduction_bottom_at": "Γ", "distance_to_the_next_conduction_band_eV": 0.25, "hole_mass_mₑ": 1.7, "hole_masses_by_direction_mₑ": {"along a": 1.1, "along c": 1.4, "along b": 5.2}, "hole_density_of_states_mass_mₑ": 2.1, "effective_density_of_valence_states_at_300_K_per_cm3": 7.4e+19, "valence_top_at": "Γ", "distance_to_the_next_valence_band_eV": 0.0}, "structure": {"cell": {"a": 5.761, "b": 8.043, "c": 5.729}, "sites": [["Sr", "2a", 0, 0, 0], ["Ca", "2b", 0, 0.5, 0.0335], ["Hf", "4d", 0, 0.2501, 0.5109], ["O", "2a", 0, 0, 0.4262], ["O", "2b", 0, 0.5, 0.618], ["O", "8e", 0.2414, 0.303, 0.2502]], "relaxed_in": "r²SCAN", "starting_structure": "a calculated one, made by putting other elements into a structure from the Materials Project or the Crystallography Open Database and relaxing it with the learned potential PET-OMat"}, "ground_state": {"method": "r²SCAN", "program": "dft", "energy_above_hull_meV_per_atom": 20, "magnetic_order": "none"}, "run_times": {"this_property": ["r²SCAN single point with band energies, 2 runs (10 atoms, 4×4×4 k-mesh): 13 s (bands at 28 k-points) and 27 s (bands at 64 k-points) on 4 vCPUs (AMD EPYC).", "r²SCAN single point with band energies, 4 runs (10 atoms, 4×4×4 k-mesh): from 11 s (bands at 320 k-points) to 22 s (bands at 262 k-points) on 16 vCPUs (AMD EPYC), summing to 69 s.", "BoltzTraP2, band interpolation and Boltzmann transport (10 atoms, 7 bands, 612 irreducible k-points): 28 s on 4 vCPUs (Intel Xeon).", "Together these used 23 vCPU-minutes."]}}